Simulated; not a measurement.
{"formula": "HfZnIn", "space_group": "P-6m2", "property": "Bader charges", "method": {"name": "r²SCAN, with Bader's analysis of the density", "program": "our DFT code", "known_error": "In our tests on over 100 crystals, our DFT code's and VASP's mean charges of an element differed by 0.01 e in the median, and by about 0.3 e at most, in perchlorates, where our DFT code's match a calculation with all the electrons."}, "notes": ["A Bader charge is not an oxidation state: in a salt it's usually smaller, and in an alloy it also counts how the atoms share the space.", "Our own script averages the atoms' charges, and gives any maximum of the density on a bond between two like atoms of a non-metal or metalloid to those atoms.", "Electrons between the atoms, as in an electride, count as an atom's unless the density has a maximum there.", "The values leave out spin–orbit coupling."], "structure": {"cell": {"a": 4.543, "c": 3.193}, "sites": [["Hf", "1a", 0, 0, 0], ["Zn", "1d", "1/3", "2/3", 0.5], ["In", "1f", "2/3", "1/3", 0.5]], "relaxed_in": "r²SCAN", "starting_structure": "a calculated one from the Alexandria database"}, "values": {"mean_charges_e": {"Hf": 1.13, "Zn": -0.48, "In": -0.65}, "mean_basin_volumes_Å3": {"Hf": 17.2, "Zn": 17.5, "In": 22.4}}, "ground_state": {"method": "r²SCAN", "program": "our DFT code", "energy_above_hull_meV_per_atom": 70, "magnetic_order": "none"}, "run_times": {"this_property": ["Our DFT code, r²SCAN single point with Bader charges (3 atoms, 4,725 k-points): 25 s on 4 vCPUs (Intel Xeon)."]}}